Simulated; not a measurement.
{"title": "CH₃Cl breaking its C–Cl bond, on bare C54-TiSi₂(001)", "sort": "an etchant's dissociation", "process": "chemical etching, by neutral molecules or atoms in a vacuum, with no ions, light or solvent", "equation": "the surface + CH₃Cl(g) → CH₃ (on 1 Ti) + Cl (on 1 Ti)", "notation": "A star marks an atom that is bound to the rest of the solid, a dot a dangling bond, and (g) one molecule or atom in the gas.", "surface": "bare C54-TiSi₂(001).", "molecules": ["CH₃Cl, chloromethane"], "series": [{"series": "A molecule breaks one of its bonds on a bare surface (the surface: bare C54-TiSi₂(001))", "what_changes": "the etchant", "here": "CH₃Cl"}, {"series": "A molecule breaks one of its bonds on a bare surface (the etchant: CH₃Cl)", "what_changes": "the surface and its site", "here": "bare C54-TiSi₂(001)"}], "method": {"slab": "The slab was cut from the bulk crystal, with 4 atomic layers. The lowest 2 are held at the bulk's places. For this record DFT relaxed all but the 48 held atoms of the slab's 96 (Ti₃₂Si₆₄), in a periodic cell of 12.55 by 12.62 Å at 98° (1.57 nm²) that is 22.5 Å high.", "dft": "Plane-wave PAW DFT, with a cutoff of 510 eV (around which the plane waves fade out), a 3×3 mesh of k-points centred on Γ, Gaussian smearing of 0.2 eV and a dipole correction. Each gas is one molecule in a box, at the same cutoff. Structures were converged on r²SCAN+rVV10's own forces, to 0.03 eV/Å unless a doubt says otherwise, by our optimiser, in which a learned potential only chooses the next point. Each energy is then a single point with a search for lower electronic states, magnetic ones included. The values in rev-vdW-DF2 and RPBE are such single points on r²SCAN+rVV10's structures, and not those methods' own minima or saddles. RPBE has no dispersion term, so can put a state that dispersion binds, as it does a large adsorbed molecule, far too high.", "search": "Paths were searched with the potential PET-MAD (PET-MAD-S 1.6, learned from r²SCAN without spin), with D3(BJ) added. From 16 choices of reacting atoms it relaxed 99 poses with the bonds half made, tried to climb from 17 of them to saddles, and drove the bonds from 10 other starts, and found 17 paths, repeats included. The choices were of these sorts: with only Cl drawn to Si; with only Cl drawn to Ti; with Cl drawn to Si and C to Si; with Cl drawn to Ti and C to Si; with Cl drawn to Si and C to Ti. 6 of the lowest paths were then tried in DFT. The record gives one that runs downhill from the gas if there is one, and otherwise the lowest, preferring those without side reactions. Each saddle has a negative curvature in DFT, and was followed down on both sides. A lower path, or another reaction altogether, may exist. Any barrier between the gas and the path's start wasn't searched for in DFT. Beside those counts, a second search from 40 new starts, with another learned potential, offered DFT no further path. The lowest product was sought from poses of the whole gas, and then by 393 relaxations in another learned potential, with the fragments set down at random sites or as in like cases' products. DFT relaxed 4 of the forms that those searches gave. The times that are listed leave out those searches' runs on the potentials.", "zero_point_terms": "They are harmonic, from the vibrations of 8 atoms at and around the reacting bonds, with all the others held.", "warnings": "The optimiser's points go through the program's interface for dynamics, which can warn of a trajectory's energy whenever the search jumps to an unrelated structure. A real change of electronic state at a given structure shows against its single point, and is then listed as a doubt."}, "known_errors": ["This sort of step hasn't been checked against measurements. Where 17 saddles from the same search were set against experiments, mostly for small molecules on silicon and metals, r²SCAN+rVV10's energy from the gas was off by 0.38 eV on average (70% of their mean size), and too low in 16. In a related check of 14 measured bonds of H, O, Cl and I atoms to metals, r²SCAN+rVV10 overbound by a mean 12% (28% in the four with a halogen), where RPBE erred by 5%.", "In a random 44 steps with a whole barrier, a harder search from another seed moved that by a mean 0.04 eV (3%), and lowered no highest saddle by over 0.05 eV, but in two it found only a barrier 0.3 or 0.5 eV (5 or 48%) higher. Of eight with a partial or stray path, it lowered one by 1.05 eV (75% of those barriers' mean). Of 11 with no barrier, it gave a saddle in one. ", "Energies are electronic ones, extrapolated to no smearing, with no zero-point, thermal or entropy terms and no spin–orbit coupling. They hold for this slab and coverage, and the slab's size wasn't varied for this case."], "doubts": ["Some of these results are doubtful; see the notes after them."], "reacting_bonds": {"mechanism_searched": "One C–Cl bond parts. The halves were drawn towards open atoms of the surface, but are free to end anywhere, or to part further.", "site_and_mechanism": "with Cl drawn to Si and C to Ti", "bonds_to_break": ["Cl101–C97"], "pairs_that_the_search_drew_together": ["Si81–Cl101", "Ti77–C97"]}, "outcome": "One saddle was found on the path. The lowest product found with no other bond of the gas parted is CH₃ (on 1 Si) + Cl (on 1 Ti).", "values": [{"quantity": "barrier", "definition": "The energy of the saddle less that of the path's start.", "eV": null, "withheld_because": ["The single point of the saddle, whose energy is the one used, lies 0.31 eV below the run that made its structure, so the two are probably in different electronic states."]}, {"quantity": "saddle's energy from the gas", "definition": "The energy of the saddle less that of the reactants apart. It's negative where the saddle lies below the gas's level.", "eV": null, "withheld_because": ["The single point of the saddle, whose energy is the one used, lies 0.31 eV below the run that made its structure, so the two are probably in different electronic states."]}, {"quantity": "reverse barrier", "definition": "The energy of the saddle less that of the path's end.", "eV": null, "withheld_because": ["The single point of the saddle, whose energy is the one used, lies 0.31 eV below the run that made its structure, so the two are probably in different electronic states."]}, {"quantity": "adsorption energy", "definition": "The energy of the path's start less that of the reactants apart. It's negative where the gas binds, before it reacts. Only places near the reacting sites were searched.", "eV": {"r²SCAN+rVV10": -0.8, "rev-vdW-DF2": -0.76, "RPBE": -0.19}, "agreement": "The slab's 2 methods with dispersion agree on the sign, and span 0.04 eV, or 5% of r²SCAN+rVV10's value. RPBE, without dispersion, has the same sign as r²SCAN+rVV10.", "zero_point_term_to_add_eV": {"r²SCAN+rVV10": 0.03}}, {"quantity": "reaction energy", "definition": "The energy of the path's end less that of the reactants apart. It's negative where the step releases energy. The product is the minimum in which this path ends, and may not be the lowest.", "eV": {"r²SCAN+rVV10": -2.61, "rev-vdW-DF2": -2.44, "RPBE": -1.77}, "agreement": "The slab's 2 methods with dispersion agree on the sign, and span 0.17 eV, or 7% of r²SCAN+rVV10's value. RPBE, without dispersion, has the same sign as r²SCAN+rVV10.", "zero_point_term_to_add_eV": {"r²SCAN+rVV10": -0.08}}, {"quantity": "reaction energy to the lowest product found", "definition": "The energy of the same bond's splitting, to the lowest product of a separate search over sites and conformers, which a learned potential proposed and DFT relaxed. No path to that product was calculated. This case's series take this value. In it C97 is bonded to H99, H98, H100 and Si81; Cl101 is bonded to Ti73.", "eV": {"r²SCAN+rVV10": -2.9, "rev-vdW-DF2": -2.71, "RPBE": -1.93}, "agreement": "The slab's 2 methods with dispersion agree on the sign, and span 0.19 eV, or 7% of r²SCAN+rVV10's value. RPBE, without dispersion, has the same sign as r²SCAN+rVV10."}], "notes": ["No rate is given, since the barrier or the vibrations that were calculated don't support one.", "rev-vdW-DF2's values are less sure, since the program warned of the path's start (density in vacuum)."], "states": {"about": "All of these are r²SCAN+rVV10's, unless a key names another method. An atom's number is its place in the cell, and a bonded neighbour is any atom within about 1.3 times the sum of the covalent radii, which at a saddle can be a mere contact. Energies count from the surface before the step, with any arriving gas far away. An imaginary wavenumber is from DFT's curvature along a direction that the optimiser's model gave, so its size is a lower limit. Stiff vibrations are the harmonic ones above 1300 cm⁻¹, of the atoms around the reacting bonds alone. Bader's charges are left out where their basins were doubtful, and on a slab with covalent bonds between like atoms, where their signs can mislead. Löwdin's are on another scale, and are too positive by the electrons that their orbitals miss, as their mean shows. Atoms' moments are Hirshfeld's. Where a molecule has no bound empty level, its LUMO is a state of its box. A d band's centre is taken from 10 eV below the Fermi level to 5 eV above. The dipole is the whole cell's, and is positive where its positive end is on top.", "in_order": [{"state": "the surface before the step", "is": "a minimum", "bonded_neighbours_Å": {"Ti77": "8 Si at 2.51 to 2.86", "Si81": "Si93 2.51, Si58 2.60, Si90 2.72, Si94 2.84, Ti49 2.55, Ti77 2.70, Ti73 2.79, Ti74 2.80"}, "loewdin_charges_e": {"Ti77": 0.61, "Si81": -0.18, "mean of all atoms": 0.08}, "work_function_eV": 3.84, "d_band_centres_from_the_fermi_level_eV": {"Ti77": 0.67}, "dipole_e_Å": 0.05}, {"state": "the arriving gas", "is": "a molecule of CH₃Cl", "lengths_Å": {"Cl101–C97": 1.78}, "stiff_vibrations_per_cm": [1375, 1478, 1480, 3066, 3168, 3169], "bonded_neighbours_Å": {"C97": "H100 1.09, H99 1.09, H98 1.09, Cl101 1.78", "Cl101": "C97 1.78"}, "loewdin_charges_e": {"C97": -0.39, "Cl101": -0.08, "mean of all atoms": 0.05}, "homo_lumo_gap_eV": {"r²SCAN+rVV10": 7.02}}, {"state": "the path's start", "is": "a minimum", "energy_eV": -0.8, "lengths_Å": {"Cl101–C97": 1.81, "Si81–Cl101": 3.65, "Ti77–C97": 3.65}, "stiff_vibrations_per_cm": [1351, 1456, 1460, 3051, 3164, 3174], "bonded_neighbours_Å": {"Ti77": "Cl101 2.56, 8 Si at 2.56 to 2.89", "Si81": "Ti49 2.55, Ti77 2.71, Ti74 2.78, Ti73 2.81, Si93 2.56, Si58 2.58, Si90 2.71, Si94 2.84", "C97": "H99 1.09, H98 1.09, H100 1.09, Cl101 1.81", "Cl101": "C97 1.81, Ti77 2.56"}, "loewdin_charges_e": {"Ti77": 0.58, "Si81": -0.18, "C97": -0.4, "Cl101": 0.05, "mean of all atoms": 0.07}, "work_function_eV": 3.42, "dipole_e_Å": 0.41, "other_bonds_since_the_reactants": "Ti77–Cl101 formed"}, {"state": "the saddle", "is": "a saddle", "lengths_Å": {"Cl101–C97": 2.5, "Si81–Cl101": 3.68, "Ti77–C97": 3.84}, "imaginary_wavenumber_per_cm": 287, "stiff_vibrations_per_cm": [1384, 1406, 3086, 3260, 3288], "bonded_neighbours_Å": {"Ti77": "Cl101 2.31, 8 Si at 2.63 to 2.96", "Si81": "Si58 2.45, Si94 2.67, Si90 2.71, Ti49 2.56, Ti74 2.61, Ti77 2.74, Ti73 2.99", "C97": "H98 1.08, H100 1.08, H99 1.08", "Cl101": "Ti77 2.31"}, "loewdin_charges_e": {"Ti77": 0.66, "Si81": -0.14, "C97": -0.48, "Cl101": -0.3, "mean of all atoms": 0.07}, "moments_muB": {"cell": 0.75, "Ti77": 0.02, "Si81": -0.01, "C97": 0.61, "Cl101": 0.07}, "work_function_eV": 4.05, "dipole_e_Å": -0.15}, {"state": "the path's end", "is": "a minimum", "energy_eV": -2.61, "lengths_Å": {"Cl101–C97": 4.16, "Si81–Cl101": 3.78, "Ti77–C97": 4.79}, "stiff_vibrations_per_cm": [1397, 1409, 2975, 3053, 3076], "bonded_neighbours_Å": {"Ti77": "Cl101 2.27, 8 Si at 2.64 to 2.93", "Si81": "Si58 2.43, Si94 2.67, Si90 2.68, Ti49 2.56, Ti74 2.59, Ti77 2.78, Ti73 2.94", "C97": "H100 1.09, H98 1.10, H99 1.10, Ti75 2.12", "Cl101": "Ti77 2.27"}, "loewdin_charges_e": {"Ti77": 0.68, "Si81": -0.14, "C97": -0.82, "Cl101": -0.37, "mean of all atoms": 0.07}, "work_function_eV": 4.3, "dipole_e_Å": -0.37, "other_bonds_since_the_reactants": "Ti75–C97 and Ti77–Cl101 formed, and Si81–Si93 parted"}]}, "structures": {"about": "Positions in Å of the reacting groups and the atoms that hold them, with the vacuum along +z. The minima and saddles are r²SCAN+rVV10's. The slab is periodic in its plane, so two bonded atoms may be printed a cell apart.", "the path's start": "Ti75 9.34 5.52 12.38; Ti77 5.01 3.86 12.48; Si81 3.12 1.92 12.45; C97 6.39 4.48 15.80; H98 6.47 5.51 15.46; H99 6.25 4.42 16.87; H100 7.24 3.89 15.47; Cl101 4.91 3.77 15.04", "the saddle": "Ti75 9.35 5.51 12.42; Ti77 5.00 3.87 12.56; Si81 3.28 1.74 12.38; C97 7.23 4.81 15.53; H98 6.90 5.71 15.03; H99 7.42 4.86 16.60; H100 7.68 4.02 14.96; Cl101 5.03 3.81 14.86", "the path's end": "Ti75 9.36 5.49 12.62; Ti77 4.98 3.87 12.57; Si81 3.25 1.70 12.36; C97 8.97 5.42 14.71; H98 9.03 6.43 15.13; H99 9.78 4.83 15.13; H100 8.02 4.97 15.02; Cl101 5.11 3.88 14.83"}, "notes_on_the_results": {"doubts": ["This four-layer slab takes a slight (2×1) distortion, which is calculated and not a measured one. This clean face is metastable. ", "By the path's end, Si81–Si93 parted too. The search didn't ask for that, and the energies include it."]}, "run_times": ["search for the step's paths with the learned potential PET-MAD and D3(BJ) (101 atoms): 1,207 s on 16 vCPUs (Intel Xeon).", "starts for a second search with the learned potential PET-MAD and D3(BJ) (101 atoms): 224 s on 8 vCPUs (Intel Xeon).", "searches for saddles and their ends with a learned potential, and not DFT (101 atoms): 26 s on one shared H100.", "r²SCAN+rVV10 relaxation, with the learned potential PET-MAD choosing the steps, 7 runs (96 to 101 atoms): 201 to 779 s each on 16 vCPUs (AMD EPYC, AMD EPYC 9755, Intel Xeon, Intel Xeon 6975P-C).", "r²SCAN+rVV10 single point, with a search for lower electronic states, 10 runs (96 to 101 atoms): 809 to 2,189 s each on 16 vCPUs (AMD EPYC, AMD EPYC 9755, Intel Xeon, Intel Xeon Platinum 8488C).", "r²SCAN+rVV10 relaxation of a molecule in the DFT code, with the learned potential PET-MAD choosing the steps (5 atoms): 14 s on 8 vCPUs (AMD EPYC).", "r²SCAN+rVV10 single point of a molecule in the DFT code, with a search for lower electronic states (5 atoms): 18 s on 8 vCPUs (AMD EPYC).", "r²SCAN+rVV10 search for saddles and their ends in the DFT code, with the learned potential PET-MAD choosing the steps (101 atoms): 7,362 s on 16 vCPUs (AMD EPYC).", "r²SCAN+rVV10 search for saddles and their ends in the DFT code, with the learned potential PET-MAD choosing the steps (101 atoms): 54,015 s on 32 vCPUs (Intel Xeon).", "rev-vdW-DF2 single point, with a search for lower electronic states, 2 runs (96 to 101 atoms): 371 to 549 s each on 16 vCPUs (AMD EPYC 9755, Intel Xeon).", "RPBE single point, with a search for lower electronic states, 2 runs (96 to 101 atoms): 274 to 585 s each on 16 vCPUs (AMD EPYC, AMD EPYC 9755).", "rev-vdW-DF2 single point of a molecule in the DFT code, with a search for lower electronic states (5 atoms): 15 s on 8 vCPUs (AMD EPYC).", "RPBE single point of a molecule in the DFT code, with a search for lower electronic states (5 atoms): 9 s on 8 vCPUs (AMD EPYC).", "rev-vdW-DF2 single points on 3 structures in the DFT code, with a search for lower electronic states (101 atoms): 1,080 s on 32 vCPUs (AMD EPYC).", "RPBE single points on 3 structures in the DFT code, with a search for lower electronic states (101 atoms): 1,867 s on 32 vCPUs (AMD EPYC).", "r²SCAN+rVV10 force constants by finite differences in the DFT code, 4 runs (96 to 101 atoms): 933 to 2,759 s each on 16 vCPUs (AMD EPYC 9755).", "r²SCAN+rVV10 force constants by finite differences in the DFT code (5 atoms): 63 s on 8 vCPUs (AMD EPYC)."]}